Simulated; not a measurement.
{"formula": "LiAg2GaF6", "space_group": "P2_1/c", "property": "electric field gradients and quadrupole couplings", "method": {"name": "r²SCAN", "program": "dft", "known_error": "In our tests on 74 crystals, 83 quadrupole couplings of various elements lay typically 10% from the measured ones, and within 25% four times in five, though small ones can be far off."}, "notes": ["The gradients are for atoms at rest. Vzz is the tensor's principal value of largest size. A coupling is the size of eQVzz/h, for the isotope's tabulated quadrupole moment Q (Stone, IAEA, INDC(NDS)-0833, 2021). A site's number counts its element's sites in the structure's order.", "The remaining notes are on the crystal's structure and ground state.", "r²SCAN puts Cu's and Ag's filled d levels too high, so such a compound's gap is typically 1 to 2 eV too narrow, and can close."], "caution": "Some of these results are doubtful; see the notes after them.", "values": {"sites": {"Li": {"Vzz_1e21_V_per_m2": 0.012, "asymmetry": 0.67, "isotope": "7Li", "quadrupole_coupling_size_MHz": 0.011, "highest_NQR_line_MHz": 0.006}, "Ag": {"Vzz_1e21_V_per_m2": -2.42, "asymmetry": 0.07}, "Ga": {"Vzz_1e21_V_per_m2": 0.174, "asymmetry": 0.85, "Vzz_axis": "at 42° to its shortest bond (to F)", "isotope": "69Ga", "quadrupole_coupling_size_MHz": 0.72, "highest_NQR_line_MHz": 0.401}, "F1": {"Vzz_1e21_V_per_m2": 7.25, "asymmetry": 0.09}, "F2": {"Vzz_1e21_V_per_m2": 7.26, "asymmetry": 0.1}, "F3": {"Vzz_1e21_V_per_m2": 7.24, "asymmetry": 0.23}}}, "structure": {"cell": {"a": 5.506, "b": 5.489, "c": 9.464, "beta": 125.64}, "sites": [["Li", "2a", 0, 0, 0], ["Ag", "4e", 0.2467, 0.0102, 0.7495], ["Ga", "2d", 0.5, 0, 0.5], ["F", "4e", 0.2133, 0.2292, 0.467], ["F", "4e", 0.2398, 0.7442, 0.4665], ["F", "4e", 0.3221, 0.0044, 0.258]], "relaxed_in": "r²SCAN", "starting_structure": "a calculated one from the Alexandria database"}, "ground_state": {"method": "r²SCAN", "program": "dft", "energy_above_hull_meV_per_atom": 0, "magnetic_order": "none"}, "notes_on_the_results": {"notes": ["By Löwdin's projections, Ga's p orbital along the axis of Vzz holds 0.40 electrons, and the two across it 0.40 each on average. These counts move charge from anions to cations, so they compare only between sites with like neighbours, and to about 0.03 electron. In our tests an imbalance of under 0.2 electron followed the gradient poorly.", "Where the asymmetry is near 1, Vzz's sign and axis say little."]}, "run_times": {"this_property": ["r²SCAN single point with electric field gradients (20 atoms, 200 k-points): 16 s on 16 vCPUs (Intel Xeon).", "r²SCAN single point (20 atoms, 200 k-points): 17 s on 16 vCPUs (Intel Xeon).", "Together these used 8.8 vCPU-minutes."]}}